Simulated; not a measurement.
{"formula": "LaCu2Zn2", "space_group": "I4/mmm", "property": "orbital make-up of the electronic states", "method": {"name": "r²SCAN, with Löwdin's projections of the states", "program": "our DFT code", "known_error": "In our tests on 61 crystals, our DFT code and VASP agreed within 0.05 eV on a centre and 1 point on a share nine times in ten, but another choice of orbitals often changes a share by 10 to 60% of itself, and typically moves a centre by 0.1 eV, or by 0.3 for an early metal's d and 0.7 for a metal's p."}, "notes": ["Our DFT code projects the states on free atoms' orbitals, made orthogonal by Löwdin's method, and our own script averages over energy, so counts and shares are approximate.", "A shell's centre is the mean energy of the middle 80% of its filled states, over all its element's atoms, and its marks are the means around their 10% and 90% points. Its count includes its share of the bonds, so a formally empty shell has one too.", "In our tests against measurement (in arXiv:1505.05245 and arXiv:2007.11150), r²SCAN put the d states of Zn and Cd 1.6 to 3.2 eV too high.", "Energies are from the Fermi level, and states are counted down to −12 eV, or −17 for La 5d and Zn 3d. A shell may have gaps between its marks, so its centre is a mean and needn't be a level. Weight in a distant band can pull a mark far out, and the centre too.", "Densities of states are of both spins, and are converged to about 5%, except beside narrow peaks and in dips. Those at the Fermi level are averaged over about 0.1 eV, so beside a steep edge they take in its tail.", "The d shell of La is wide enough to take in part of the neighbours' states, so its weight in the filled states and at the Fermi level can be too high.", "The f shell of La is empty in the free atom, so its count is mixed in from other states, and its weight in the filled states and at the Fermi level depends much on the projection."], "caution": "Some of these results are doubtful; see the notes after them.", "values": {"filled_shells": {"La 5d": {"electrons_per_atom": 2.6, "centre_eV": -2.26, "lower_mark_eV": -5.6, "upper_mark_eV": -0.2}, "La 4f": {"electrons_per_atom": 0.2, "centre_eV": -1.67, "lower_mark_eV": -4.2, "upper_mark_eV": -0.1}, "Cu 3d": {"electrons_per_atom": 9.7, "centre_eV": -3.26, "lower_mark_eV": -3.9, "upper_mark_eV": -2.6}, "Zn 3d": {"electrons_per_atom": 10.0, "centre_eV": -7.38, "lower_mark_eV": -7.7, "upper_mark_eV": -7.1}}, "states_at_the_fermi_level_per_eV_per_atom": 0.64, "mean_states_per_eV_per_atom_in_ranges_from_the_fermi_level": {"−1.5 to 0 eV": 0.43, "−0.3 to 0 eV": 0.56, "0 to 0.3 eV": 0.7, "0 to 1.5 eV": 0.56}, "shares_at_the_fermi_level_percent": {"La 5d": 39, "Cu 3d": 6, "La 4f": 5, "Zn 3d": 1, "the rest": 50}, "states_at_the_fermi_level_per_eV_per_atom_of_its_element": {"La 5d": 1.26, "La 4f": 0.15, "Cu 3d": 0.092, "Zn 3d": 0.009}}, "structure": {"cell": {"a": 4.089, "c": 10.825}, "sites": [["La", "2a", 0, 0, 0], ["Cu", "4e", 0, 0, 0.3847], ["Zn", "4d", 0, 0.5, 0.25]], "relaxed_in": "r²SCAN", "starting_structure": "a calculated one from the Alexandria database"}, "ground_state": {"method": "r²SCAN", "program": "our DFT code", "energy_above_hull_meV_per_atom": 47, "magnetic_order": "none"}, "notes_on_the_results": {"notes": ["Within 1.5 eV of the Fermi level the density of states, per eV and atom and averaged over about 0.1 eV, is highest (0.77) at +0.65 eV. It stays above half of that from −1.18 to +1.08 eV. Within 1.5 eV of the Fermi level it is lowest (0.24) at +1.40 eV.", "The rest of the states lies in shells that aren't named, such as most elements' outer s, or in no orbital, as between the atoms. At the Fermi level it is so large that the named shells are a poor description. Most metals' empty p shells aren't projected on, so their neighbours' counts and shares take in part of that weight."]}, "run_times": {"this_property": ["Our DFT code, r²SCAN single point with density of states (5 atoms, 9×9×9 k-mesh, 17×17×17 k-mesh for the density of states): 29 s on 4 vCPUs (AMD EPYC)."]}}